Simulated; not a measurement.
{"film": "densified amorphous SiO₂", "guest": "Ta", "method": "Plane-wave PAW DFT in our DFT code, at Γ, in fixed periodic cells with one added atom of the guest. Many starts were proposed by a learned potential, and r²SCAN found every structure here, with a cutoff of 330 eV, coarse grids and a held total spin. Energies are single points at those structures, with a free spin and the program's search for lower electronic states, in r²SCAN, r²SCAN+rVV10 and PBEsol at 570 eV, and in HSE06 and DD-PBE0 at 510 eV. (The cutoffs are smooth, and the program's warnings quote their upper ends, 10% higher.) Another method may prefer another site, spin or path than r²SCAN's. DD-PBE0 is PBE0 with 1/ε∞ of exact exchange, here 0.43. A full shell with a wide gap was tested for a magnetic state only in r²SCAN. There is no spin–orbit coupling, and no thermal or zero-point term. A cell's highest filled and lowest empty Kohn–Sham levels are given where they lie at the guest, shifted for its images, which can put them outside the gap.", "cells": "The film is modelled by 5 periodic cells, with no surface, which were chosen from 12 for a low energy and a wide gap. Each was built from chosen groups, with no dangling bond, by Wooten, Winer and Weaire's bond switching on our own rough springs, at a chosen 2.7 g/cm³, so its chemistry is assumed, and a deposited film has more defects. The learned potential PET-MAD-S 1.6 then relaxed each, with or without a brief anneal, and kept whichever of 40 or more local disturbances lowered it, and r²SCAN+rVV10 relaxed it to zero stress. This record uses 2 of them.", "check_against_measurements": "We found no measured energy of solution or charge level to check these against. Ten ions' bonds in silica, two silicate glasses and As₂Se₃ were a mean of 3.7% from those in X-ray absorption, and mostly too long, which missed our mark of 3%. The measured ions have compensating charges nearby, which these lack, and six are in a glass of another composition.", "known_errors": "Cells scatter by a median 0.14 eV, and in 10 trials another seed's first search moved the stablest energy by a mean of 0.15 eV (each about 6% of a typical one), and at worst by 0.65 eV. In cells four times as large, 9 energies at charge +1 moved by a mean of 0.02 eV (about 1%), 16 at +2 by 0.10 eV (2%), and 10 at higher charges by 0.25 eV (5%), and at worst by 0.53 eV. About a tenth of charged sites have a potential that is centred away from the guest, and can be further off. VASP's r²SCAN, at the same structures, differed from 21 energies of solution by a mean of 0.04 eV (1.5%). A search twice as hard found a site over 0.1 eV lower for 16 of 81 charges, and ended that much higher for 3. Real films have rarer and deeper sites, and other defects, than a few small cells do, and their density may differ.", "film_alone": {"atoms_in_a_cell": {"Si": 40, "O": 80}, "density_g_per_cm3": 2.57, "r²SCAN_permittivity_at_Γ_as_a_median_of_three_cells": {"static": 4.32, "optical": 2.33}, "gap_at_Γ_eV": {"r²SCAN": 6.37, "r²SCAN+rVV10": 6.26, "PBEsol": 5.62, "HSE06": 7.54, "DD-PBE0": 10.23}}, "definitions": "An energy of solution is that of moving one atom from its own crystal (bcc Ta, relaxed in each semilocal method on a dense mesh), or from the vacuum, to the lowest site found in a cell. Any electrons go to or from the middle of that method's gap. A real contact sets another Fermi level, and each eV higher adds the charge × 1 eV, so a negative energy needn't mean that the metal dissolves. A charge is the whole cell's, and needn't be the guest's oxidation state. Its images are corrected by Kumagai and Oba's scheme. Charges from 0 to +3 were tried. A learned potential relaxed over 100 starts in a cell, in its voids and its bonds, and at each charge r²SCAN relaxed the lowest few and some others. The guest replaces no atom, so a slow reaction with the film could end lower. A charge has values only if r²SCAN leaves no loose electron, hole or spin in the film in at least half of the cells, though the film's own bonds may take up or give a pair of electrons. A level under 0 or over the gap lies in a band. Two of the film's atoms count as bonded up to 0.33 Å over their covalent radii's sum, unless both are Si, Ge, B or P and they share two or more N, O or C neighbours. A bond is listed as broken or made only if their distance also changes by over 0.5 Å, and a metal's contacts with metals, Si or Ge aren't listed.", "stablest_charge_at_mid-gap": {"r²SCAN": "+1", "r²SCAN+rVV10": "+1", "PBEsol": "+1", "HSE06": "+1", "DD-PBE0": "+1"}, "its_mean_energy_of_solution_eV": {"from_its_crystal": {"r²SCAN": 3.41, "r²SCAN+rVV10": 3.29, "PBEsol": 3.59}, "from_the_free_atom": {"r²SCAN": -4.5, "r²SCAN+rVV10": -5.02, "PBEsol": -5.34, "HSE06": -4.28, "DD-PBE0": -4.39}}, "references'_moments_μB": {"the_free_atom": 3.0}, "mean_charge_levels_over_the_valence_edge_eV": {"r²SCAN": {"+3/+2": 1.66, "+2/+1": 2.5, "+1/0": 3.39}, "r²SCAN+rVV10": {"+3/+2": 1.66, "+2/+1": 2.5, "+1/0": 3.38}, "PBEsol": {"+3/+2": 1.66, "+2/+1": 2.21, "+1/0": 3.12}, "HSE06": {"+3/+2": 2.57, "+2/+1": 3.36, "+1/0": 4.34}, "DD-PBE0": {"+3/+2": 3.93, "+2/+1": 4.92, "+1/0": 6.0}}, "methods_agree_on": {"the_stablest_charge": true, "the_sign_from_its_crystal": true, "the_sign_from_the_free_atom": true}, "by_charge": {"0": {"mean_from_its_crystal_eV": {"r²SCAN": 3.61, "r²SCAN+rVV10": 3.53, "PBEsol": 3.9}, "mean_from_the_free_atom_eV": {"r²SCAN": -4.31, "r²SCAN+rVV10": -4.77, "PBEsol": -5.03, "HSE06": -3.71, "DD-PBE0": -3.51}, "r²SCAN_lowest_sites": {"cell 1": {"from_its_crystal_eV": 3.87, "film's_bonds_changed": {"broken": {"Si–O": 4}, "made": {"Si–Si": 1, "Si–O": 1}}, "neighbours_Å": "O 1.89, O 1.91, O 1.92, Si 2.61", "cell's_moment_μB": 1.0, "guest's_Hirshfeld_moment_μB": 0.8, "highest_filled_level": {"over_the_film's_valence_edge_eV": 3.27, "share_on_the_guest": 0.62}, "lowest_empty_level": {"over_the_film's_valence_edge_eV": 5.22, "share_on_the_guest": 0.58}, "atoms_within_3.6_Å_of_the_guest_xyz": "O -1.35 0.04 -1.31; O 1.66 -0.18 0.93; O -0.43 1.64 0.90; Si 1.94 0.30 -1.71; Si 2.43 0.99 1.71; O 1.65 1.86 -2.08; O 1.54 -2.71 -0.93; Si -1.66 0.86 -2.66; Si 0.09 2.42 2.22; O 1.35 1.57 2.76"}, "cell 2": {"from_its_crystal_eV": 3.36, "film's_bonds_changed": {"broken": {"Si–O": 7}, "made": {"Si–Si": 2, "Si–O": 3}}, "neighbours_Å": "O 1.90, O 1.91, O 1.93, O 1.93, O 2.94", "cell's_moment_μB": 1.0, "guest's_Hirshfeld_moment_μB": 0.83, "highest_filled_level": {"over_the_film's_valence_edge_eV": 2.37, "share_on_the_guest": 0.68}, "lowest_empty_level": {"over_the_film's_valence_edge_eV": 4.79, "share_on_the_guest": 0.64}, "atoms_within_3.6_Å_of_the_guest_xyz": "O 1.09 1.28 -0.88; O -1.58 -0.90 0.60; O 0.16 -1.14 -1.55; O -0.26 1.30 1.41; O 0.72 -1.45 2.46; Si -0.89 -1.30 -2.76; O -1.70 0.11 -2.82; Si 2.36 2.21 -0.65; Si -0.87 1.49 2.89; Si -3.09 -1.39 0.82; Si 1.55 -2.68 1.71"}}}, "+1": {"mean_from_its_crystal_eV": {"r²SCAN": 3.41, "r²SCAN+rVV10": 3.29, "PBEsol": 3.59}, "mean_from_the_free_atom_eV": {"r²SCAN": -4.5, "r²SCAN+rVV10": -5.02, "PBEsol": -5.34, "HSE06": -4.28, "DD-PBE0": -4.39}, "r²SCAN_lowest_sites": {"cell 1": {"from_its_crystal_eV": 3.77, "charge_correction_in_that_eV": 0.4, "film's_bonds_changed": {"broken": {"Si–O": 1}}, "neighbours_Å": "O 1.83, O 2.20, O 2.29, Si 2.58, O 2.62", "guest's_Bader_charge_e": 1.76, "cell's_moment_μB": 2.0, "guest's_Hirshfeld_moment_μB": 1.58, "highest_filled_level": {"over_the_film's_valence_edge_eV": 2.49, "share_on_the_guest": 0.69}, "lowest_empty_level": {"over_the_film's_valence_edge_eV": 3.96, "share_on_the_guest": 0.61}, "atoms_within_3.6_Å_of_the_guest_xyz": "O -0.15 -0.04 -1.82; O -2.04 0.62 0.53; O 1.02 1.74 1.09; Si 2.36 -0.97 0.39; O -0.93 -0.57 2.38; O -0.93 2.83 -0.25; Si -2.46 -0.29 1.86; Si 1.09 -0.14 -2.91; Si 0.61 3.10 0.17; Si -2.37 2.22 0.11; O 2.87 -0.05 1.72; Si 2.49 1.49 1.91; O -1.10 -3.29 0.54; O 2.14 1.03 -2.64; O 2.38 -2.53 0.83; O 1.62 -1.65 -2.75"}, "cell 2": {"from_its_crystal_eV": 3.06, "charge_correction_in_that_eV": 0.39, "film's_bonds_changed": {"broken": {"Si–O": 4}, "made": {"Si–Si": 1, "Si–O": 1}}, "neighbours_Å": "O 1.85, O 1.87, O 1.90, O 2.15, Si 2.47, O 2.85", "cell's_moment_μB": 0, "highest_filled_level": {"over_the_film's_valence_edge_eV": 1.03, "share_on_the_guest": 0.25}, "lowest_empty_level": {"over_the_film's_valence_edge_eV": 3.71, "share_on_the_guest": 0.56}, "atoms_within_3.6_Å_of_the_guest_xyz": "O -0.56 0.53 1.68; O -0.60 -1.58 -0.80; O 0.14 1.46 -1.21; O 2.03 0.46 0.55; Si 1.99 -1.27 0.74; O -2.79 0.01 -0.59; O 1.24 -0.15 -2.81; Si 0.82 1.42 -2.69; Si -0.67 1.93 2.56; Si -0.55 -3.14 -1.23; O 2.07 -1.81 2.25"}}}, "+2": {"mean_from_its_crystal_eV": {"r²SCAN": 4.1, "r²SCAN+rVV10": 3.92, "PBEsol": 4.19}, "mean_from_the_free_atom_eV": {"r²SCAN": -3.82, "r²SCAN+rVV10": -4.38, "PBEsol": -4.74, "HSE06": -3.87, "DD-PBE0": -4.2}, "r²SCAN_lowest_sites": {"cell 1": {"from_its_crystal_eV": 4.23, "charge_correction_in_that_eV": 1.54, "film's_bonds_changed": {"broken": {"Si–O": 1}}, "neighbours_Å": "O 1.81, O 2.11, O 2.16, O 2.31, O 2.45, Si 2.46", "guest's_Bader_charge_e": 2.04, "cell's_moment_μB": 1.0, "guest's_Hirshfeld_moment_μB": 0.77, "highest_filled_level": {"over_the_film's_valence_edge_eV": 1.08, "share_on_the_guest": 0.65}, "lowest_empty_level": {"over_the_film's_valence_edge_eV": 2.99, "share_on_the_guest": 0.62}, "atoms_within_3.6_Å_of_the_guest_xyz": "O -0.94 -0.20 1.54; O 1.62 -1.33 0.22; O -1.17 1.82 -0.06; O 0.25 -1.40 -1.81; O 0.84 1.75 -1.50; Si -1.42 -1.38 -1.46; Si 1.38 -2.37 -1.12; Si -0.09 2.91 -0.71; Si -2.41 -0.08 2.30; O -2.14 -0.49 -2.58; Si -2.75 2.18 0.43; Si 2.77 -1.73 1.41; O 2.64 2.03 1.29"}, "cell 2": {"from_its_crystal_eV": 3.97, "charge_correction_in_that_eV": 1.53, "film's_bonds_changed": {"broken": {"Si–O": 3}, "made": {"Si–Si": 1, "Si–O": 1}}, "neighbours_Å": "O 1.86, O 1.86, O 2.13, O 2.18, O 2.30", "guest's_Bader_charge_e": 2.56, "cell's_moment_μB": 1.0, "guest's_Hirshfeld_moment_μB": 0.8, "highest_filled_level": {"over_the_film's_valence_edge_eV": 1.14, "share_on_the_guest": 0.67}, "lowest_empty_level": {"over_the_film's_valence_edge_eV": 2.74, "share_on_the_guest": 0.63}, "atoms_within_3.6_Å_of_the_guest_xyz": "O 0.27 1.42 -1.17; O -0.30 0.34 1.81; O 0.67 -2.03 0.03; O 2.11 -0.08 0.55; O -2.25 -0.28 -0.40; Si 2.24 -1.77 0.74; O 1.28 -0.35 -2.64; Si 1.04 1.27 -2.63; Si -0.32 1.67 2.80; Si -3.20 -0.53 1.03; O -0.79 2.85 1.81; Si 0.07 -3.44 -0.76; Si -2.83 -0.50 -2.05; O -2.56 -1.85 1.66"}}}, "+3": {"mean_from_its_crystal_eV": {"r²SCAN": 5.63, "r²SCAN+rVV10": 5.4, "PBEsol": 5.34}, "mean_from_the_free_atom_eV": {"r²SCAN": -2.29, "r²SCAN+rVV10": -2.91, "PBEsol": -3.59, "HSE06": -2.66, "DD-PBE0": -3.02}, "r²SCAN_lowest_sites": {"cell 1": {"from_its_crystal_eV": 5.75, "charge_correction_in_that_eV": 3.18, "film's_bonds_changed": {"broken": {"Si–O": 3}, "made": {"Si–O": 2}}, "neighbours_Å": "O 1.81, O 1.81, O 1.84, O 2.11, O 2.32", "guest's_Bader_charge_e": 3.0, "cell's_moment_μB": 0, "lowest_empty_level": {"over_the_film's_valence_edge_eV": 1.77, "share_on_the_guest": 0.59}, "atoms_within_3.6_Å_of_the_guest_xyz": "O 0.12 -0.53 -1.72; O -1.23 -0.99 0.89; O -0.97 1.56 -0.20; O 1.28 -0.15 1.67; O 1.15 -2.00 0.20; O 0.93 2.26 -1.61; Si 1.38 -1.86 1.83; O -2.86 -0.73 -0.95; Si -0.55 2.83 -1.19; Si -2.68 -1.62 0.39; O -0.36 1.46 2.80; Si 1.19 1.04 2.91; Si 0.50 -0.89 -3.29"}, "cell 2": {"from_its_crystal_eV": 5.5, "charge_correction_in_that_eV": 3.03, "film's_bonds_changed": {"broken": {"Si–O": 5}, "made": {"Si–O": 3}}, "neighbours_Å": "O 1.83, O 1.83, O 1.86, O 1.86", "guest's_Bader_charge_e": 3.0, "cell's_moment_μB": 0, "atoms_within_3.6_Å_of_the_guest_xyz": "O -1.13 -0.65 1.28; O 0.26 -1.28 -1.29; O 1.53 0.63 0.85; O -1.13 1.32 -0.67; O 2.48 -1.70 0.64; Si 2.63 -0.38 1.57; Si -1.56 2.84 -0.28; Si -1.61 -2.02 2.07; Si -0.15 -2.50 -2.35; O -0.37 3.47 0.53; O -1.08 -3.18 1.09"}}}}, "doubts": ["The cells are too small for a higher charge, which may be stabler."], "run_times": ["the guest's starting places, by geometry alone, 2 runs: 10 to 12 s each on 4 vCPUs (AMD EPYC 9755).", "relaxations with a learned potential, and not DFT, 16 runs (121 atoms): 7 to 22 s each on one shared H100.", "relaxations at each charge, in r²SCAN at the searches' cutoff, in our DFT code, 2 runs (121 atoms): 156 to 183 s each on one H100.", "single points in r²SCAN, then r²SCAN+rVV10, then PBEsol, with the search for lower states, in our DFT code, 10 runs (120 to 121 atoms): 51 to 642 s each on 8 vCPUs (AMD EPYC, AMD EPYC 9755).", "single points in HSE06, then DD-PBE0, with the search for lower states, in our DFT code, 2 runs (120 atoms): 13 to 21 s each on one H200.", "relaxations at each charge, in r²SCAN at the searches' cutoff, in our DFT code, 2 runs (121 atoms): 674 to 841 s each on 4 vCPUs (AMD EPYC 9755).", "single points in HSE06, then DD-PBE0, with the search for lower states, in our DFT code, 8 runs (121 atoms): 25 to 53 s each on one H100.", "relaxations of the film with the guest taken out, in r²SCAN at the searches' cutoff, in our DFT code, 2 runs (120 atoms): 507 to 622 s each on 4 vCPUs (AMD EPYC 9755).", "single points in r²SCAN, with the search for lower states, in our DFT code, 2 runs (120 atoms): 60 to 229 s each on 8 vCPUs (AMD EPYC 9755).", "the free atom in r²SCAN, in our DFT code (1 atoms): 185 s on 8 vCPUs (Intel Xeon).", "the free atom in r²SCAN+rVV10, in our DFT code (1 atoms): 312 s on 8 vCPUs (Intel Xeon).", "the free atom in PBEsol, in our DFT code (1 atoms): 91 s on 8 vCPUs (AMD EPYC).", "the free atom in HSE06, in our DFT code (1 atoms): 146 s on 8 vCPUs (AMD EPYC).", "the free atom in DD-PBE0, in our DFT code (1 atoms): 469 s on 8 vCPUs (AMD EPYC 9755).", "the guest's own crystal, relaxed in r²SCAN, in our DFT code (1 atoms): 25 s on 8 vCPUs (Intel Xeon).", "the guest's own crystal, relaxed in r²SCAN+rVV10, in our DFT code (1 atoms): 25 s on 8 vCPUs (Intel Xeon).", "the guest's own crystal, relaxed in PBEsol, in our DFT code (1 atoms): 19 s on 8 vCPUs (AMD EPYC)."]}